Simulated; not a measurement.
{"formula": "Sr5Ge2Bi2", "space_group": "Cmce", "property": "altermagnetism and spin splitting", "method": {"name": "r²SCAN+rVV10", "program": "dft", "known_error": "Its classing of a given order agreed with a second analysis for all 137 antiferromagnets in our tests, so it is as sure as the calculated order and structure."}, "notes": ["The values leave out spin–orbit coupling."], "caution": "The crystal's structure or ground state is in some doubt; see the notes after the results.", "structure": {"cell": {"a": 16.923, "b": 8.591, "c": 8.579}, "sites": [["Sr", "4a", 0, 0, 0], ["Sr", "16g", 0.1395, 0.1718, 0.3301], ["Ge", "8f", 0, 0.1017, 0.602], ["Bi", "8d", 0.1999, 0, 0]], "relaxed_in": "r²SCAN+rVV10", "starting_structure": "a calculated one from the Alexandria database"}, "values": {"is_altermagnet": false, "largest_spin_moment_within_a_sphere_μB": 0.15, "best_other_order_less_best_altermagnet_meV_per_magnetic_atom": -6.7}, "ground_state": {"method": "r²SCAN+rVV10", "program": "dft", "energy_above_hull_meV_per_atom": 75, "magnetic_order": "antiferromagnetic"}, "notes_on_the_results": {"notes": ["In the calculated order, spins are parallel out to 8.59 Å, and opposed in all of the Ge–Ge pairs at 8.83 Å and in all at 9.01 Å. The real crystal's pattern can be another.", "It isn't an altermagnet, since a translation takes one spin's atoms to the other's, which makes the two spins' bands the same at every k-point. Of the orders that were searched, the best altermagnet lies 6.7 meV per Ge higher. That compares the best order of each sort on the structure and k-points of the search's rougher runs, and so leaves out what each gains by relaxing.", "The remaining notes are on the crystal's structure and ground state.", "DFT often gives a metal weak moments that the real one lacks, so this one's may not be real.", "The ground state's bands, in r²SCAN+rVV10, touch or overlap only slightly, and that functional can close a real gap.", "Spin–orbit coupling takes the ground state's density of states at the Fermi level from 0.15 to 0.24 per eV per atom."]}}